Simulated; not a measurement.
{"formula": "HfTiO4", "space_group": "I4_1/a", "property": "point defect", "of": {"defect": "interstitial O"}, "method": {"name": "r²SCAN supercell at one k-point, searched from several starting structures in PBEsol, relaxed in VASP, given its energies by single points in our DFT code, corrected for its size, and set against HSE06's band edges", "program": "VASP 6.6.1 for the supercells' structures, with our DFT code for their energies, our DFT code for the band edges and the permittivity, and pydefect 0.10.1 for the correction", "known_error": "This sort of defect wasn't checked systematically, but donors' levels deeper than 0.1 eV were 0.4 eV from measured ones on average, and anion vacancies' 0.6 eV; formation energies were 0.5 eV off for Schottky and Frenkel pairs, nearly all in halides, and a like calculation of neutral oxygen vacancies was 0.8 eV off. All those tests but the oxygen vacancies' had VASP's energies for the supercells, and not our DFT code's. The cells weren't relaxed again in our DFT code, which would usually change the energies only slightly. A capture's relaxation and emission peak are more sensitive to that."}, "notes": ["Charges from +2 to −2 were calculated, in a supercell of 96 atoms whose images lie 9.9 Å apart. There, at one mean-value k-point, away from Γ, VASP relaxed 16 defect structures with PBEsol, and then, with r²SCAN, the best at each charge that the defect held. A relaxation stops, often at its first step in the second functional, once it is predicted to gain under 4 meV more in the first or 8 meV in the second, and that gain is counted. One that runs out of steps may have up to 50 meV left. The size correction (after Kumagai and Oba) uses a static permittivity of 16 to 34 by axis.", "The remaining notes are on the crystal's structure and ground state.", "In a wide-gap oxide of Ti, V, Nb, Ta, Mo or W, the gap in r²SCAN is typically 0 to 15% below the measured edge of absorption, by our tests."], "caution": "Some of these results are doubtful; see the notes after them.", "values": {"host_band_gap_eV": 4.97, "stable_charges": [2, 1, 0, -2], "transition_levels": [{"charges": "+2/+1", "above_valence_band_eV": 0.81, "below_conduction_band_eV": 4.16}, {"charges": "+1/0", "above_valence_band_eV": 0.83, "below_conduction_band_eV": 4.13}, {"charges": "0/-2", "above_valence_band_eV": 2.38, "below_conduction_band_eV": 2.59}], "formation_energy_with_fermi_level_at_valence_band_top_eV": {"+2": 1.08, "+1": 1.88, "0": 2.72, "-1": 5.35, "-2": 7.47}, "formation_energy_with_fermi_level_in_mid_gap_eV": 2.51, "growth_for_these_energies": {"favours_the_defect": "most", "chemical_potentials_from_elements_at_0_K_eV": {"O": -1.1}, "in_equilibrium_with": ["the phases into which the crystal would decompose, in its place", "O₂ gas at 1000 K and 1 bar"]}, "opposite_growth": {"chemical_potentials_from_elements_at_0_K_eV": {"O": -4.0}, "in_equilibrium_with": ["the phases into which the crystal would decompose, in its place", "solid TiO₂ from the Materials Project", "solid Ti₅O₉"], "adds_to_formation_energy_eV": 2.9}, "unpaired_electrons": {"+2": 0, "+1": 1, "0": 0, "-2": 0}, "capture_of_a_carrier": {"charge_before": -1, "captures": "hole", "zero_phonon_line_eV": 2.63, "relaxation_energy_eV": 1.97, "mean_phonon_energy_meV": null, "huang_rhys_factor": null, "classical_barrier_to_nonradiative_capture_eV": null, "emission_peak_if_radiative_eV": null, "emission_width_at_300_K_eV": null}}, "structure": {"origin_choice": 2, "cell": {"a": 4.944, "c": 10.421}, "sites": [["Hf", "4a", 0, 0.25, 0.125], ["Ti", "4b", 0, 0.25, 0.625], ["O", "16f", 0.1862, 0.0172, 0.2885]], "relaxed_in": "r²SCAN", "starting_structure": "a calculated one from the Alexandria database"}, "ground_state": {"method": "r²SCAN", "program": "our DFT code", "energy_above_hull_meV_per_atom": 19, "magnetic_order": "none"}, "notes_on_the_results": {"notes": ["Aligned by the mean electrostatic potential, HSE06's valence-band top lies 0.67 eV below r²SCAN's, and its conduction-band bottom 0.64 eV above r²SCAN's, whose gap is 3.66 eV with the supercell's settings. These values leave out spin–orbit coupling, which hardly changes the ground state's gap. Unless it is said below, a deep level stays put while those edges move, so its depth changes by that edge's shift.", "The formation energies and levels are from single points in our DFT code with r²SCAN, at the same k-point, on the structures that VASP relaxed: the perfect cell's and the defect's at charges of +2, +1, 0, −1 and −2, and also as the trapped hole distorts it. The elements' energies are our DFT code's too, as the chemical potentials are. The structures, the spins, the orbitals that decide which states count and the relaxation that follows a capture are VASP's. So are r²SCAN's own gap and band edges above, and the energy by which the perfect crystal traps a carrier, which therefore compares only roughly with the energies here.", "The level (0/−2) takes more than one electron at once (negative U), and there the charge −1 lies 0.25 eV higher.", "At a charge of −2, it has 2 Ti at 1.98 to 2.01 Å, 2 Hf at 2.21 to 2.49 Å and 3 O at 2.31 Å. At a charge of 0, it has 1 O at 1.47 Å. At a charge of +1, with one unpaired electron and 82% of the atoms' spin on three O, it has 1 O at 1.38 Å, and one O atom has moved 0.7 Å off its site. At a charge of +2, it has 2 O at 1.47 to 1.53 Å, and one O atom has moved 0.7 Å off its site.", "These energies put the crystal 19 meV per atom above its competing phases of other formulas, which is within the functional's error, so it is taken as level with them, which narrows the chemical potentials' range or fixes them. From its element at 0 K, whatever else that would form, it costs 1.10 eV less.", "At a charge of −1 the defect can capture a hole from the valence-band top, which frees 2.63 eV. The atoms then move, and give 1.97 eV to phonons, so the emission peaks at 0.66 eV. Of that relaxation, 0.26 eV is the correction for the cell's size, mostly for the ions' polarisation beyond it. The motion and its forces are only those within the cell. By the forces that set off that motion, the phonons' mean energy is 34 meV, and so the Huang–Rhys factor is 59. That makes the band 0.61 eV wide at half its height in the cold, and 0.80 eV at 300 K. The two states' parabolas cross 0.06 eV up, which is the classical barrier to capture without light. Any error in HSE06's gap passes into these energies. This capture is at the level (0/−1), 2.63 eV above the valence-band top and 2.34 eV below the conduction-band bottom. That isn't among the levels above, since the state at a charge of −1 misses being stable by 0.25 eV where it comes nearest. In that state, with one unpaired electron and 84% of the atoms' spin on two O, it has 2 Ti at 1.94 to 2.00 Å, 2 O at 1.94 to 2.32 Å and 1 Hf at 2.16 Å. The atoms' path between the two charges isn't known, so the phonons' energy, the Huang–Rhys factor and the barrier can't be trusted. By these energies so much of what the capture frees goes to phonons that it would hardly give light, so its peak and width are only for information. The hole is taken from its band's edge, though by this method it first traps itself in this crystal, by 0.51 eV, which would lower the zero-phonon line by as much. In our tests in GaN, this method's emission peaks were 0.15 to 0.9 eV too low.", "O₂ is taken as no richer than at 1000 K and 1 bar, and all else is at 0 K. With the Fermi level less than 1.23 eV below the conduction-band bottom its energy is below zero, so it would form until it had pushed the Fermi level back.", "The charge +1 is stable by only 0.01 eV, which is within this method's error, so it may not be stable at all. Each charge's spin was chosen at a k-point that splits degenerate levels, and in PBEsol unless another came close there, so a higher one may be the true one. Only its likeliest places were calculated, so a lower one may have been missed. Only the nearest neighbours are listed, so longer bonds may be left out. In such a compound of Ti, HSE06's gap may be too wide as well as too narrow, and the levels' depths err with it. The edges' error also passes into the formation energies of charged states, and of those with a shallow or localised carrier."]}, "run_times": {"this_property": ["Our DFT code, r²SCAN single point (12 atoms, 75 k-points): 7 s on 4 vCPUs (Intel Xeon).", "Our DFT code, HSE06 single point with band energies (12 atoms, 4×4×4 k-mesh, bands at 3 k-points): 39 s on 16 vCPUs (AMD EPYC).", "Our DFT code, r²SCAN single point with band energies (12 atoms, 147 k-points, bands at 4 k-points): 9 s on 4 vCPUs (AMD EPYC).", "Our DFT code, r²SCAN DFPT Γ-point phonons, permittivity and Born charges with their ground state (12 atoms, 75 k-points, further k-points of its own for the field's response): 19 s on 16 vCPUs (AMD EPYC).", "pydefect, finite-size charge corrections, 24 runs: 3 to 7 s each on 4 vCPUs (AMD EPYC), summing to 89 s.", "Our DFT code, r²SCAN single point, 7 runs (1 k-point): from 37 s (97 atoms) to 83 s (97 atoms, spin-polarised, charged cell) on 4 vCPUs (Intel Xeon), summing to 6.4 min.", "Our DFT code, r²SCAN single point with band energies (12 atoms, 147 k-points, bands at 18 k-points): 8 s on 4 vCPUs (Intel Xeon).", "Its runs, timed or not, include those on the perfect crystal, and any on an element, but not those behind its hull of competing phases."]}}